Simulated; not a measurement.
{"material": "Pm-3m LaAlO₃(110) on P4/mmm TiAl(110)", "what": "A dielectric film's permittivity, and the inverse capacitance of its ideal interface, calculated in r²SCAN+rVV10", "check_against_measurements": "The interface capacitance from this method failed its check against measurements, so it is only an ideal, abrupt interface's and shouldn't be taken for a real device's. On six measured capacitors it did worse than guessing, being about 60 m²/F too low for two of amorphous Al₂O₃, for which sapphire stood in, and from 7 too low to 9 too high for the others. The permittivities were far better than guessing, but also missed the bars that were set beforehand: the static one through a few crystals with soft modes, and the electronic one narrowly.", "cell": {"method": "Both lattices are from r²SCAN+rVV10 in VASP, and the electrode is strained to fit the film. This is the pair's smallest fit, whose faces needn't be those that would grow. The learned potential PET-MAD, with D3's dispersion, relaxed 32 placings and chose the endings and how the two lie. r²SCAN+rVV10 in our DFT code then relaxed the stack to 0.01 eV/Å, within any symmetry that it nearly had, and with the electrode's last 3 Å held where that potential left it. The DFT runs have no spin. It wasn't searched for unstable modes, and nothing tests whether the two would react.", "film": {"bulk_lattice_lengths_A": [3.775, 3.775, 3.775], "atoms": 120, "thickness_between_outer_atoms_A": 21.0, "plane_at_the_interface_before_relaxing": "3 O"}, "electrode": {"bulk_lattice_lengths_A": [2.806, 2.806, 4.061], "atoms": 40, "thickness_between_outer_atoms_A": 8.5, "plane_at_the_interface_before_relaxing": "4 Ti and 4 Al", "strain_in_the_plane": "−1.4% and −4.9%"}, "shortest_distance_across": "1.89 Å, from the electrode's Ti to the film's O"}, "definitions": "The permittivity is along the film's normal. For a film of thickness t, 1/C per area is t/(ε ε₀) plus this one interface's inverse capacitance, and a capacitor's other interface adds its own. t counts from where the film would begin if all its atoms had the density of its middle, and each Å by which that plane is moved into the film adds 11.29/ε m²/F. A negative value only means that the film acts thinner than t. The added oxide thickness is the same quantity in Å of SiO₂. The electrode's imperfect screening is included. A small part of that, the Fermi level's rise within its bands, was worked out from its levels outside the program. Here t counts from 1.62 Å above the electrode's highest atom. Our DFT code's own output counts t from the input's dielectric_boundary, midway between the two sides, and lacks that small part, so it prints another value.", "with_relaxed_ions": {"method": "r²SCAN+rVV10, on 7×2 k-points with 0.15 eV of Gaussian smearing. A charged sheet over the film draws in 3×10¹² electrons per cm², and the values come from a straight line through the potential's change in the film. The ions relax in its field, at 0 K, with the film free along its normal and in shear but clamped in its plane. Constant forces cancel those that the first relaxation left.", "program": "Our DFT code (PAW, 500 eV)", "known_error": "The permittivity was a median of 4% from measurements at room temperature, on 39 crystals, but four of the five measured above 30 came out 18 to 110% too high. The inverse capacitance failed its check, and in trials on about 40 stacks a thicker film, a tighter relaxation or an electrode's finer k-mesh moved it by up to 0.8 m²/F, but for one that then fell into another structure.", "warnings": ["Some of these results are doubtful; see the notes after them."], "errors_from_the_lines_bend_and_any_leak_alone": {"permittivity": 0.5, "inverse_capacitance_m2_per_F": 0.07}, "static_permittivity": 29.9, "inverse_interface_capacitance_m2_per_F": -1.8, "added_oxide_thickness_A": -0.6, "notes_on_the_results": {"warnings": ["The gate stack's results may be inaccurate because the permittivity varies by 1.6% near the middle of the film. Use a thicker film of one material."]}}, "with_frozen_ions": {"method": "r²SCAN+rVV10, on 7×2 k-points with 0.15 eV of Gaussian smearing. A charged sheet over the film draws in 3×10¹² electrons per cm², and the values come from a straight line through the potential's change in the film. The ions are frozen.", "program": "Our DFT code (PAW, 500 eV)", "known_error": "The permittivity was 5% too high on average, against 36 measured crystals. This inverse capacitance wasn't compared with measurements. A k-mesh twice as fine moved it by up to 0.3 m²/F on ten electrodes. VASP repeated it within 0.5 on five of the six stacks that had a value in both codes.", "errors_from_the_lines_bend_and_any_leak_alone": {"permittivity": 0.009, "inverse_capacitance_m2_per_F": 0.06}, "electronic_permittivity": 4.47, "inverse_interface_capacitance_m2_per_F": -0.7, "added_oxide_thickness_A": -0.2}, "bulk_crystal": {"method": "The dielectric response of the film's bulk crystal in r²SCAN+rVV10, along the film's normal, at 0 K and in a fixed cell", "program": "our DFT code", "known_error": "Against measurements, the electronic value was 5% too high on average (41 crystals). The static one was a median of 5% off (43), but up to 60% too high where a mode is soft, and over three times too high in rutile.", "pressure_at_this_lattice_GPa": 0.5, "static_permittivity": 29.5, "electronic_permittivity": 4.48}, "structure": {"about": "As relaxed above. The first 120 atoms are the film's.", "cell_in_the_plane_A": [[3.775, 0.0], [0.0, 16.015]], "symbols": "O La Al O O O La Al O O O La Al O O O La Al O O O La Al O O O La Al O O O La Al O O O La Al O O O La Al O O O La Al O O O La Al O O O La Al O O O La Al O O O La Al O O O La Al O O O La Al O O O La Al O O O La Al O O O La Al O O O La Al O O O La Al O O O La Al O O O La Al O O O La Al O O Ti Al Ti Al Ti Al Ti Al Ti Al Ti Al Ti Al Ti Al Ti Al Ti Al Ti Al Ti Al Ti Al Ti Al Ti Al Ti Al Ti Al Ti Al Ti Al Ti Al", "positions_A": "1.89 1.70 37.12; 0.00 2.67 36.19; 1.89 0.21 36.05; 0.00 15.94 36.21; 1.89 3.99 34.96; 1.89 1.26 34.59; 3.78 5.36 33.43; 1.89 2.73 33.45; 0.00 2.74 33.46; 1.89 1.49 32.00; 1.89 4.14 32.20; 0.00 2.72 30.76; 1.89 5.40 30.77; 0.00 5.38 30.78; 1.89 4.00 29.49; 1.89 1.33 29.36; 0.00 0.05 28.09; 1.89 2.72 28.09; 0.00 2.72 28.09; 1.89 1.44 26.69; 1.89 4.10 26.80; 0.00 2.72 25.40; 1.89 0.05 25.41; 0.00 0.06 25.41; 1.89 4.00 24.12; 1.89 1.33 23.99; 0.00 0.07 22.72; 1.89 2.72 22.71; 0.00 2.71 22.73; 1.89 1.47 21.27; 1.89 4.13 21.47; 3.78 2.69 19.98; 1.89 0.06 20.00; 0.00 0.08 20.03; 1.89 3.96 18.82; 1.89 1.25 18.45; 0.00 16.00 17.19; 1.89 2.84 17.30; 0.00 2.77 17.40; 1.89 4.51 16.24; 1.89 7.03 37.13; 0.00 8.01 36.20; 1.89 5.55 36.06; 0.00 5.26 36.22; 1.89 9.32 34.96; 1.89 6.60 34.59; 3.78 10.70 33.44; 1.89 8.07 33.46; 0.00 8.08 33.46; 1.89 6.82 32.01; 1.89 9.48 32.21; 0.00 8.05 30.78; 1.89 10.74 30.78; 0.00 10.73 30.78; 1.89 9.34 29.50; 1.89 6.67 29.37; 0.00 5.38 28.09; 1.89 8.06 28.11; 0.00 8.06 28.11; 1.89 6.77 26.72; 1.89 9.44 26.83; 0.00 8.05 25.44; 1.89 5.38 25.42; 0.00 5.38 25.42; 1.89 9.34 24.17; 1.89 6.67 24.05; 0.00 5.37 22.75; 1.89 8.06 22.78; 0.00 8.05 22.78; 1.89 6.79 21.35; 1.89 9.46 21.54; 3.78 8.05 20.15; 1.89 5.37 20.08; 0.00 5.40 20.08; 1.89 9.29 18.94; 1.89 6.63 18.62; 0.00 5.41 17.43; 1.89 8.13 17.55; 0.00 8.01 17.55; 1.89 9.51 16.35; 1.89 12.38 37.13; 0.00 13.35 36.20; 1.89 10.89 36.06; 0.00 10.60 36.22; 1.89 14.66 34.96; 1.89 11.94 34.60; 3.78 16.04 33.43; 1.89 13.41 33.46; 0.00 13.42 33.46; 1.89 12.16 32.01; 1.89 14.82 32.20; 0.00 13.40 30.77; 1.89 16.08 30.76; 0.00 16.06 30.77; 1.89 14.68 29.49; 1.89 12.01 29.37; 0.00 10.73 28.10; 1.89 13.40 28.10; 0.00 13.40 28.10; 1.89 12.11 26.72; 1.89 14.78 26.80; 0.00 13.41 25.43; 1.89 10.73 25.44; 0.00 10.73 25.44; 1.89 14.69 24.14; 1.89 12.02 24.04; 0.00 10.73 22.79; 1.89 13.41 22.76; 0.00 13.40 22.77; 1.89 12.14 21.35; 1.89 14.81 21.47; 3.78 13.41 20.13; 1.89 10.72 20.13; 0.00 10.74 20.14; 1.89 14.64 18.85; 1.89 11.88 18.62; 0.00 10.67 17.44; 1.89 13.38 17.59; 0.00 13.25 17.59; 1.89 14.45 16.17; 1.89 1.40 6.00; 0.00 15.41 6.01; 0.00 1.40 8.03; 1.89 15.41 8.01; 1.89 1.41 10.01; 0.00 15.38 10.04; 0.00 1.42 11.95; 1.89 15.40 12.04; 1.89 1.37 14.06; 0.00 15.54 13.86; 1.89 13.41 6.00; 0.00 11.40 6.01; 0.00 13.41 8.03; 1.89 11.40 8.01; 1.89 13.36 10.08; 0.00 11.37 10.14; 0.00 13.41 12.12; 1.89 11.42 12.25; 1.89 13.70 14.42; 0.00 11.56 14.18; 1.89 9.40 6.00; 0.00 7.40 6.01; 0.00 9.40 8.03; 1.89 7.40 8.01; 1.89 9.39 10.16; 0.00 7.42 10.15; 0.00 9.40 12.30; 1.89 7.38 12.29; 1.89 9.47 14.46; 0.00 7.29 14.26; 1.89 5.40 6.00; 0.00 3.40 6.01; 0.00 5.40 8.03; 1.89 3.40 8.01; 1.89 5.44 10.10; 0.00 3.44 10.05; 0.00 5.39 12.17; 1.89 3.41 12.10; 1.89 5.18 14.41; 0.00 3.25 13.99"}, "run_times": ["structure search with the learned potential PET-MAD and D3 (160 atoms): 393 s on 16 vCPUs (AMD EPYC).", "r²SCAN+rVV10 relaxation of the stack in our DFT code (160 atoms): 3,578 s on 16 vCPUs (Intel Xeon).", "r²SCAN+rVV10 gating of the stack with frozen ions in our DFT code (160 atoms): 629 s on 32 vCPUs (AMD EPYC).", "r²SCAN+rVV10 gating of the stack with relaxed ions in our DFT code (160 atoms): 4,283 s on 60 vCPUs (Intel Xeon).", "r²SCAN+rVV10 dielectric response of the bulk crystal in our DFT code (5 atoms): 20 s on 16 vCPUs (AMD EPYC)."]}